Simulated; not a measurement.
{"reaction": "CoCp(CO)(PF3) → CoCp(CO) + PF3", "what": "Loss of PF3 from carbonyl(cyclopentadienyl)(trifluorophosphine)cobalt as a neutral molecule, in the gas", "ligands": {"Cp": "cyclopentadienyl", "CO": "carbonyl", "PF3": "trifluorophosphine"}, "about": "Each species is calculated as one uncharged molecule in vacuum, in its lowest form found, whatever its form in a real solid, liquid or vapour. Molecules are chosen to fill series, and some have never been made.", "series": ["Loss of PF3 from MCp(CO)(PF3) as a neutral molecule, in the gas", "Loss of L from CoCp(CO)L as a neutral molecule, in the gas"], "method": {"program": "The DFT code, in Gaussian basis sets, with all electrons and scalar relativity (X2C).", "structures": "Shapes, conformers and spins were searched with the learned potential OrbMol-v2. The lowest few of each spin were then relaxed in PBE0-D3(BJ), which also gave the harmonic vibrations. That used x2c-TZVPPall on C and H, and the energies' basis on other atoms.", "energies": "Single points on those structures, each with a search for lower electronic states, in x2c-TZVPPall (quadruple zeta from K on) with added diffuse functions, and with no counterpoise correction. Open shells are unrestricted, and so is a singlet where that lowers it. Each species has the spin that is lowest in ωB97M-V, which is the main method. ωB97M(2) is a double hybrid. Its second-order term can fail badly for a partly filled d shell, above all in the first row.", "CCSD(T)": "On restricted Hartree–Fock orbitals, in x2c-TZVPPall, plus MP2's change on going to x2c-QZVPPall with added diffuse functions. Hf to Hg instead have cc-pwCVTZ-PP and cc-pwCVQZ-PP, with core potentials. The valence is correlated, with any shells just under it, and the rest is frozen. It isn't extrapolated to a complete basis.", "thermal_terms": "An ideal gas at 1 bar, of rigid rotors with PBE0-D3(BJ)'s unscaled harmonic vibrations. The entropy of modes under about 100 cm⁻¹ is damped by Grimme's formula. Only one conformer counts, so entropies and free energies of floppy molecules are rough. All the methods share these terms, and the spin–orbit shift.", "charges_and_bond_orders": "Intrinsic charges and spin populations come from the DFT code's own form of intrinsic atomic orbitals, and bond orders are Wiberg–Mayer indices in similar orbitals.", "spin_orbit_coupling": "Only degenerate radicals' first-order lowering is counted, from their PBE0 orbitals, or for a free atom from the DFT code's built-in PBE atom."}, "check_against_measurements": "On 25 measured binding enthalpies of neutral ligands (mostly CO on transition metals, and amines and ethers on group 13), ωB97M-V is off by a mean of 13 kJ/mol (12%), and misses the marks that were set beforehand. Its changes between like molecules are 52% off, and 23 of the 27 clear ones have the right sign. The other methods' mean errors are PBE0-D3(BJ) 14% (a miss), r²SCAN-D4 17% (a miss), ωB97M(2) 27% (a miss), CCSD(T) 9.9% on 18. CCSD(T)'s leaves out 2 cases with a free Cu atom or opposed spins, withheld by a rule made after this check showed that such values can be far off.", "check_of_the_search": "Of 139 random reactions that were searched again, with 2.5 times the effort and other random starts, 0 of 263 species and 2 of 32 saddles came out over 4 kJ/mol lower. The largest fall in a barrier was 41 kJ/mol (13%). The reaction enthalpies moved by a mean of 0.1 kJ/mol (0.04%). That leaves out 1 whose repeat hadn't ended.", "doubts": ["Some of these results are doubtful; see the notes after them."], "products_less_reactants": {"enthalpy_at_298_K_kJ_per_mol": {"ωB97M-V": 110.8, "PBE0-D3(BJ)": 121.1, "r²SCAN-D4": 171.5, "ωB97M(2)": 297.3, "CCSD(T)": 175.5}, "agreement": "The 5 values agree on its sign. They span 186 kJ/mol, or 168% of ωB97M-V's.", "its_parts_kJ_per_mol": {"ωB97M-V electronic energy": 120.9, "spin–orbit shift": 0.0, "PBE0-D3(BJ) zero-point energy": -11.6, "heating to 298 K": 1.5}, "PBE0-D3(BJ)_entropy_at_298_K_J_per_mol_K": 190, "ωB97M-V_Gibbs_energy_at_1_bar_kJ_per_mol": {"298 K": 54, "500 K": 14, "700 K": -25}, "D3(BJ)_dispersion's_part_of_PBE0's_value_kJ_per_mol": 16.1}, "the_broken_bond_in_PBE0-D3(BJ)": {"ligand": "PF3", "distances_Å": {"Co–P": 2.012}, "bond_order": 0.84, "relaxed_force_constant_N_per_m": 280, "ligand's_intrinsic_charge_e": 0.08, "ligand's_Bader_charge_e": -0.01, "electronic_energy_to_part_the_unrelaxed_fragments_kJ_per_mol": 151, "their_relaxation_afterwards_kJ_per_mol": {"the rest": -20, "the ligand": -1}}, "ceilings_on_the_rate": {"method": "A rough ceiling, as no path was searched: the equilibrium constant, times the rate at which the two products would rejoin if every collision of hard spheres 5 Å across did so, and at most kT/h. A barrier to rejoining, a change of spin or the need to line up makes the real rate lower, perhaps by powers of ten. It's the forward rate alone, in the high-pressure limit, so a small molecule at a reactor's pressure can be far slower, and a surface far faster. The rates aren't checked against measurements, and an error of 10 kJ/mol changes one 8-fold at 300 °C. The methods share their entropies, whose error can be tenfold too, and isn't in the spread.", "200 °C": {"log10_of_the_rate_per_s": {"ωB97M-V": 7.6, "PBE0-D3(BJ)": 6.4, "r²SCAN-D4": 0.9, "ωB97M(2)": -13.0, "CCSD(T)": 0.4}, "spread_across_methods_in_powers_of_ten": 20.6, "in_ωB97M-V": {"set_by": "the products' parting", "ΔH_kJ_per_mol": 109, "log10_of_the_prefactor_of_exp(−ΔH/RT)_per_s": 19.6}}, "300 °C": {"log10_of_the_rate_per_s": {"ωB97M-V": 9.7, "PBE0-D3(BJ)": 8.8, "r²SCAN-D4": 4.2, "ωB97M(2)": -7.3, "CCSD(T)": 3.8}, "spread_across_methods_in_powers_of_ten": 17.0, "in_ωB97M-V": {"set_by": "the products' parting", "ΔH_kJ_per_mol": 108, "log10_of_the_prefactor_of_exp(−ΔH/RT)_per_s": 19.5}}, "400 °C": {"log10_of_the_rate_per_s": {"ωB97M-V": 11.2, "PBE0-D3(BJ)": 10.4, "r²SCAN-D4": 6.5, "ωB97M(2)": -3.3, "CCSD(T)": 6.2}, "spread_across_methods_in_powers_of_ten": 14.5, "in_ωB97M-V": {"set_by": "the products' parting", "ΔH_kJ_per_mol": 107, "log10_of_the_prefactor_of_exp(−ΔH/RT)_per_s": 19.5}}}, "species": [{"species": "CoCp(CO)(PF3)", "name": "carbonyl(cyclopentadienyl)(trifluorophosphine)cobalt", "formula": "C6H5CoF3OP", "spin": "singlet", "spins_tried": ["singlet", "triplet"], "starts_relaxed": {"by the learned potential": 50, "by DFT, until clearly higher": 3}, "in_PBE0-D3(BJ)": {"bonds_to_the_centre": [{"ligand": "Cp", "count": 1, "binds": "by 5 of its 5 possible donor atoms", "distances_Å": {"Co–C": [2.042, 2.064, 2.066, 2.087, 2.087]}, "sum_of_those_bonds'_orders": 1.08, "ligand's_intrinsic_charge_e": -0.4}, {"ligand": "CO", "count": 1, "distances_Å": {"Co–C": 1.719}, "bond_order": 0.99, "relaxed_force_constant_N_per_m": 366, "ligand's_intrinsic_charge_e": -0.17}, {"ligand": "PF3", "count": 1, "distances_Å": {"Co–P": 2.012}, "bond_order": 0.84, "relaxed_force_constant_N_per_m": 280, "ligand's_intrinsic_charge_e": 0.08}], "angles_degrees": {"C–Co–Cp": [134], "C–Co–P": [94], "Cp–Co–P": [132]}, "centre's_charge_e": {"intrinsic": 0.49, "Bader": 0.43}, "dipole_moment_D": 2.77, "highest_filled_level_eV": -6.2, "orbital_gap_eV": 5.08, "zero_point_energy_kJ_per_mol": 275.6, "entropy_at_298_K_J_per_mol_K": 449, "strongest_harmonic_infrared_bands_[cm⁻¹,km/mol]": [[575, 74], [864, 145], [881, 326], [900, 347], [2107, 917]], "atoms_Å": "Co 0.000 0.000 0.000; C -1.164 -0.885 1.425; C -1.801 -1.044 0.158; C -0.900 -1.732 -0.673; C 0.275 -2.046 0.094; C 0.098 -1.549 1.396; H -1.593 -0.391 2.284; H -2.771 -0.665 -0.118; H -1.054 -1.981 -1.711; H 1.143 -2.568 -0.277; H 0.800 -1.613 2.211; C 0.974 0.469 -1.336; O 1.621 0.763 -2.232; F -1.374 2.580 1.028; P -0.008 1.844 0.806; F 0.530 2.047 2.263; F 0.761 3.019 0.127"}}, {"species": "CoCp(CO)", "name": "carbonyl(cyclopentadienyl)cobalt", "formula": "C6H5CoO", "spin": "triplet", "⟨S²⟩_in_ωB97M-V": 2.032, "spins_tried": ["singlet", "triplet"], "electronic_energies_of_other_low_spins_over_this_one_kJ_per_mol": {"broken-symmetry singlet (a mixture of spins, with ⟨S²⟩ = 0.99 in ωB97M-V)": {"ωB97M-V": 54.7, "PBE0-D3(BJ)": 51.3, "r²SCAN-D4": 46.6, "ωB97M(2)": 26.5}}, "starts_relaxed": {"by the learned potential": 46, "by DFT, until clearly higher": 2}, "in_PBE0-D3(BJ)": {"bonds_to_the_centre": [{"ligand": "Cp", "count": 1, "binds": "by 5 of its 5 possible donor atoms", "distances_Å": {"Co–C": [2.099, 2.143, 2.143, 2.21, 2.21]}, "sum_of_those_bonds'_orders": 0.86, "ligand's_intrinsic_charge_e": -0.66}, {"ligand": "CO", "count": 1, "distances_Å": {"Co–C": 1.77}, "bond_order": 0.97, "relaxed_force_constant_N_per_m": 302, "ligand's_intrinsic_charge_e": -0.18}], "angles_degrees": {"C–Co–Cp": [139]}, "centre's_charge_e": {"intrinsic": 0.84, "Bader": 0.7}, "centre's_intrinsic_spin_population": 1.93, "dipole_moment_D": 1.11, "highest_filled_level_eV": -6.14, "orbital_gap_eV": 4.41, "zero_point_energy_kJ_per_mol": 241.5, "entropy_at_298_K_J_per_mol_K": 366, "strongest_harmonic_infrared_bands_[cm⁻¹,km/mol]": [[529, 24], [806, 78], [815, 26], [1028, 41], [2118, 1135]], "atoms_Å": "Co 0.000 0.000 0.000; C -2.056 0.420 0.051; C -1.774 -0.519 1.085; C -1.314 -1.710 0.483; C -1.310 -1.521 -0.924; C -1.768 -0.213 -1.192; H -2.470 1.408 0.183; H -1.896 -0.351 2.144; H -1.008 -2.604 1.003; H -1.001 -2.246 -1.661; H -1.885 0.229 -2.170; C 1.683 -0.542 -0.069; O 2.734 -0.984 -0.126"}}, {"species": "PF3", "name": "phosphorus trifluoride", "formula": "F3P", "smiles": "FP(F)F", "spin": "singlet"}], "notes_on_the_results": {"doubts": ["ωB97M-V's reaction energy is 65 kJ/mol below CCSD(T)'s 186 (both electronic), so the main value is unsure.", "The reaction energy by ωB97M(2) lies 126 kJ/mol outside the range of ωB97M-V, PBE0-D3(BJ) and r²SCAN-D4. Either side may be wrong, as where one determinant describes a species badly.", "CCSD(T) is unsure for CoCp(CO), whose T1 diagnostic is 0.040."]}, "run_times": ["search over shapes, conformers and spins, with the learned potential OrbMol-v2, 3 runs (4 to 17 atoms): 13 to 174 s each on 4 vCPUs (AMD EPYC).", "PBE0-D3(BJ) relaxations and vibrations, in the DFT code, 2 runs (13 to 17 atoms): 352 to 1,620 s each on 8 vCPUs (AMD EPYC).", "single points in four functionals, with PBE0's charges and bond orders, in the DFT code, 3 runs (13 to 17 atoms): 175 to 746 s each on 8 vCPUs (AMD EPYC).", "PBE0-D3(BJ) relaxations and vibrations, in the DFT code (4 atoms): 23 s on 4 vCPUs (AMD EPYC).", "single points in four functionals, with PBE0's charges and bond orders, in the DFT code (4 atoms): 13 s on 4 vCPUs (AMD EPYC).", "CCSD(T) in a triple-zeta basis, and MP2 in a quadruple-zeta one, in the DFT code (17 atoms): 38 s on one H100.", "CCSD(T) in a triple-zeta basis, and MP2 in a quadruple-zeta one, in the DFT code, in which at least one calculation stopped for want of memory (13 atoms): 316 s on 16 vCPUs (AMD EPYC).", "CCSD(T) in a triple-zeta basis, and MP2 in a quadruple-zeta one, in the DFT code (13 atoms): 749 s on 32 vCPUs (AMD EPYC).", "CCSD(T) in a triple-zeta basis, and MP2 in a quadruple-zeta one, in the DFT code (4 atoms): 8 s on 4 vCPUs (AMD EPYC).", "PBE0-D3(BJ) single points of the two unrelaxed fragments, in the DFT code (13 atoms): 19 s on 8 vCPUs (AMD EPYC)."]}